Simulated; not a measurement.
{"formula": "NbS3", "space_group": "P2_1/c", "property": "point defect", "of": {"defect": "As on S's site", "site": ["S", "4e", 0.1328, 0.0729, 0.9184]}, "method": {"name": "DD-RSH-CAM supercell at one k-point, with the atoms held where r²SCAN+rVV10 left them after a search in PBEsol, and corrected for its size", "program": "VASP 6.6.1, with our DFT code for the band gap and the permittivities, our DFT code for the search for higher spins, and pydefect 0.10.1 for the correction", "known_error": "Four deep acceptors' levels were 0.4 to 1.2 eV deeper than measured."}, "notes": ["VASP then ran DD-RSH-CAM on three of the defect's structures and on the perfect cell, with the atoms held. Those are the states that were stable in r²SCAN or might become so, and the hybrid hasn't tested any other charge. The valence-band top is the perfect cell's highest level, moved by r²SCAN's step from its k-point to the true top, and the gap of 1.1 eV is DD-RSH-CAM's by our DFT code. DD-RSH-CAM's share of exact exchange falls from 100% at short range to 11% at long range, which is the inverse of the crystal's electronic permittivity, and is half way between at 0.4 Å. Where a band edge is made of d levels whose shell isn't full, DD-RSH-CAM's gap can be far too wide: by 1 to 3 eV in the monoxides from MnO to NiO (Liu et al., 2020, J. Phys.: Condens. Matter 32, 015502). In our tests it is 0.7 eV too wide in TiO₂, whose shell is empty, and in LiCoO₂, whose cobalt has no moment, it is 6.5 eV where HSE06 gives 4.2.", "Only the nearest neighbours are listed, so longer bonds may be left out."], "caution": "Some of these results are doubtful; see the notes after them.", "values": {"host_band_gap_eV": 1.12, "stable_charges": [1, 0, -1], "transition_levels": [{"charges": "+1/0", "above_valence_band_eV": null, "below_conduction_band_eV": null}, {"charges": "0/-1", "above_valence_band_eV": 0.99, "below_conduction_band_eV": 0.13}]}, "structure": {"cell": {"a": 6.755, "b": 4.995, "c": 18.222, "beta": 90.07}, "sites": [["Nb", "4e", 0.0973, 0.1346, 0.1723], ["Nb", "4e", 0.3508, 0.6351, 0.3231], ["S", "4e", 0.1144, 0.6348, 0.2184], ["S", "4e", 0.1328, 0.0729, 0.9184], ["S", "4e", 0.1324, 0.6701, 0.9219], ["S", "4e", 0.3661, 0.135, 0.272], ["S", "4e", 0.3763, 0.1646, 0.5928], ["S", "4e", 0.3772, 0.5673, 0.5937]], "relaxed_in": "r²SCAN+rVV10", "starting_structure": "a calculated one from the Open Quantum Materials Database"}, "ground_state": {"method": "r²SCAN+rVV10", "program": "our DFT code", "energy_above_hull_meV_per_atom": 21, "magnetic_order": "none"}, "notes_on_the_results": {"notes": ["Charges from +1 to −1 were calculated, in a supercell of 128 atoms whose images lie 12.1 Å apart. There, at one mean-value k-point, away from Γ, VASP relaxed ten defect structures with PBEsol, and then, with r²SCAN+rVV10, the best at each charge that the defect held. A relaxation stops, often at its first step in the second functional, once it is predicted to gain under 4 meV more in the first or 8 meV in the second, and that gain is counted. One that runs out of steps may have up to 50 meV left. The size correction (after Kumagai and Oba) uses a static permittivity of 6.5 to 13.2 by axis. Of three sites it is on the one that is lowest at a charge of −1, by 0.06 and 0.82 eV in PBEsol. Its other charges were started only there, and on another site its levels may differ. Of the six sites that S has, only three were calculated.", "As the Fermi level rises through the gap, the defect's charge goes from +1 to 0, then −1. (0/−1) lies 0.99 eV above the valence-band top and 0.13 eV below the conduction-band bottom.", "At a charge of −1, it has 1 S at 2.19 Å and 2 Nb at 2.61 Å, where S had 1 S at 2.01 Å and 2 Nb at 2.50 Å. At a charge of 0, with one unpaired electron and 75% of the atoms' spin on two Nb, it has 1 S at 2.20 Å and 2 Nb at 2.61 Å, where S had 1 S at 2.01 Å and 2 Nb at 2.50 Å. At a charge of +1, it has 1 S at 2.20 Å and 2 Nb at 2.61 to 2.65 Å, where S had 1 S at 2.01 Å and 2 Nb at 2.50 Å.", "Where a closed shell's last filled and first empty orbitals lay close in energy and were at least partly localised, our DFT code relaxed it in r²SCAN+rVV10 both without spin and as a triplet. For the charge of −1, where they lay 0.19 eV apart, the triplet puts an electron into the conduction band, and so isn't counted as a state of the defect; its total energy is 0.11 eV higher than the closed shell's. With the true, wider gap the defect might hold such a triplet, so the spin at −1 is unsure in r²SCAN+rVV10. Our DFT code then ran DD-RSH-CAM on both spins, each held at its own structure in r²SCAN+rVV10. In DD-RSH-CAM the triplet at −1 puts a carrier into a band. At the closed shell's structure instead, the triplet puts a carrier into a band. No state with opposed spins and no net moment was sought.", "With two or more holes, this defect may have a lower structure than the search found, since the atoms around it can then bond or move in more ways than were tried. So the values that this is likeliest to change aren't given, and the others are for the structures that were found.", "The remaining notes are on the crystal's structure and ground state.", "The crystal lies 21 meV per atom above another structure of this formula, one from the Materials Project in space group P2_1/m.", "In r²SCAN+rVV10, a gap as narrow as this crystal's is often half the real one, or less."]}, "run_times": {"this_property": ["Our DFT code, r²SCAN DFPT permittivity and Born charges with their ground state (32 atoms, 60 k-points, further k-points of its own for the field's response): 4.2 min on 16 vCPUs (AMD EPYC).", "Our DFT code, RPA@r²SCAN dielectric matrix at one q-point with its ground state (32 atoms, 2 k-points, 2,565 empty bands, 100 eV screening cutoff): 7.3 min on 16 vCPUs (Intel Xeon).", "Our DFT code, DD-RSH-CAM single point (32 atoms, 24 k-points): 5.7 min on 32 vCPUs (Intel Xeon).", "Our DFT code, DD-RSH-CAM's screened stand-in single point with band energies (32 atoms, 24 k-points, bands at 2 k-points): 5.8 min on 32 vCPUs (Intel Xeon).", "Our DFT code, r²SCAN single point (32 atoms, 16 k-points): 17 s on 4 vCPUs (AMD EPYC).", "Our DFT code, r²SCAN single point (32 atoms, 60 k-points): 17 s on 16 vCPUs (AMD EPYC).", "Our DFT code, r²SCAN single point with band energies, 3 runs (32 atoms, 40 k-points): from 16 s (bands at 9 k-points) to 35 s (bands at 97 k-points) on 16 vCPUs (AMD EPYC), summing to 74 s.", "Our DFT code, HSE06 single point with band energies (32 atoms, 24 k-points, bands at 2 k-points): 5.5 min on 32 vCPUs (AMD EPYC).", "Our DFT code, r²SCAN single point with band energies (32 atoms, 36 k-points, bands at 4 k-points): 10 s on 16 vCPUs (AMD EPYC).", "Our DFT code, r²SCAN DFPT Γ-point phonons, permittivity and Born charges with their ground state (32 atoms, 60 k-points, further k-points of its own for the field's response): 9.7 min on 16 vCPUs (AMD EPYC).", "pydefect, finite-size charge corrections, 15 runs: 2 to 4 s each on 4 vCPUs, summing to 39 s.", "Our DFT code, r²SCAN+rVV10 relaxation of a supercell's atoms, to compare its spins (128 atoms, 1 k-point, 3 steps): 5.2 min on 4 vCPUs (Intel Xeon).", "Our DFT code, r²SCAN+rVV10 relaxation of a supercell's atoms, to compare its spins (128 atoms, 1 k-point, spin-polarised, 4 steps): 2.6 min on 16 vCPUs (Intel Xeon).", "Our DFT code, DD-RSH-CAM single point of a supercell, to compare its spins, 3 runs (128 atoms, 1 k-point): from 5.3 min to 30 min (spin-polarised) on 4 vCPUs (Intel Xeon), summing to 61 min.", "Its runs, timed or not, include those on the perfect crystal, and the semilocal search for the defect's structures."]}}